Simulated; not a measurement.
{"formula": "YZrGa6", "space_group": "P4/mmm", "property": "optical response and colour of a metal", "method": {"name": "r²SCAN", "program": "dft", "known_error": "In our tests on 21 metals, its reflectance near 633 nm missed the measured one by 4 percentage points in the median, but by 19 to 28 in copper, TiN and AuAl₂, and in an earlier test by 38 in VN."}, "notes": ["The spectrum is that of independent particles, without local fields or spin–orbit coupling. The free electrons' damping isn't calculated, but taken as 0.1 eV. The transitions between bands are smeared by 0.1 eV, and their lifetimes, which would smooth peaks and dips, are left out.", "A reflectance is a flat surface's at normal incidence, and the colour is that of its mirror reflection in daylight. They and ε are means over polarisations. The film is free-standing and has that mean ε, and the sunlight is AM1.5G. The sphere is far smaller than the wavelength, and a value for a range is a mean over photon energy.", "The lowest plasmon is taken as the first energy at which ε₁ rises through zero with an ε₂ under 2, or under 5 if that zero is sharp. The strongest peak of energy loss can lie far higher. Over 8 eV ε₁ often grazes zero, so the plasmon can be many eV wide, and another zero could have counted. Its energy hasn't been tested against measurement."], "structure": {"cell": {"a": 4.162, "c": 8.338}, "sites": [["Y", "1a", 0, 0, 0], ["Zr", "1b", 0, 0, 0.5], ["Ga", "1c", 0.5, 0.5, 0], ["Ga", "1d", 0.5, 0.5, 0.5], ["Ga", "4i", 0, 0.5, 0.2568]], "relaxed_in": "r²SCAN", "starting_structure": "a calculated one from the Alexandria database"}, "values": {"unscreened_plasma_energy_of_free_electrons_eV": 5.9, "polarisation_of_plasmon_and_onset": "none, as they are those of the mean ε", "lowest_plasmon_eV": 14.7, "interband_onset_eV": null, "reflectance_percent": {"450 nm": 67, "550 nm": 62, "633 nm": 63, "650 nm": 62}, "permittivity_at_633_nm": {"ε1": -4.6, "ε2": 31}, "interband_ε2": {"0.5 eV": 131, "0.75 eV": 47, "1 eV": 27, "1.25 eV": 18, "1.5 eV": 20, "2 eV": 30, "3 eV": 16, "5 eV": 8.5}, "plasmonic_quality_−ε1/ε2_at_633_nm": 0.15, "colour_CIELAB": {"L*": 84, "a*": 1, "b*": -3, "C*": 3}, "sunlight_absorbed_by_an_opaque_piece_percent": 31, "daylight_through_a_10_nm_film_percent": 15, "width_of_hyperbolic_range_eV": 0.0, "absorption_of_a_small_sphere_in_water_um2_per_um3": {"400 to 700 nm": 11, "700 to 1350 nm": 4.7}, "mean_interband_ε2_from_800_to_2500_nm": 38}, "ground_state": {"method": "r²SCAN", "program": "dft", "energy_above_hull_meV_per_atom": 41, "magnetic_order": "none"}, "notes_on_the_results": {"notes": ["The free electrons' plasma energy is 5.90 eV (5.9 across c and 6.0 along c). The mean ε₁ first rises through zero at 1.64 eV, but with an ε₂ of 25 that is too damped to count as a plasmon. The lowest zero that is sharp, or has little loss, is the plasmon at 14.70 eV.", "Up to 8 eV, the mean ε₂ of the transitions between bands has a local peak of 30 at 1.9 eV. It is already over 1 at 0.3 eV, the lowest energy that is looked at, so no onset is given. A clear window, in which it stays under 1 just above the plasmon, is looked for only where the plasmon lies under 5 eV.", "Between 0.5 and 5 eV, a small sphere of it in water absorbs with its most prominent peak at 1.54 eV, where its cross-section for each volume is 7.7 μm² per μm³ and ε is −4.1 + 21i for the polarisation that absorbs most. By 5 eV that cross-section has risen further, to 62. The sphere's plasmon needs ε₁ near −3.5 and a small ε₂."]}, "run_times": {"this_property": ["r²SCAN single point with independent-particle optics (8 atoms, 432 k-points, 105 bands, k·p interpolation between the k-points): 74 s on 4 vCPUs (AMD EPYC)."]}}